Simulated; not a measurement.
{"formula": "C3H7NO2", "space_group": "P2_12_12_1", "property": "electric field gradients and quadrupole couplings", "method": {"name": "r²SCAN+rVV10", "program": "dft", "known_error": "In our tests on 74 crystals, 83 quadrupole couplings of various elements lay typically 10% from the measured ones, and within 25% four times in five, though small ones can be far off."}, "notes": ["The gradients are for atoms at rest. Vzz is the tensor's principal value of largest size. A coupling is the size of eQVzz/h, for the isotope's tabulated quadrupole moment Q (Stone, IAEA, INDC(NDS)-0833, 2021). A site's number counts its element's sites in the structure's order.", "Our tests had no ²H, and no ¹⁴N in a molecule. Where water or a CH₃, NH₃ or NH₄ group turns, a measured coupling is an average, and can be far smaller.", "The remaining notes are on the crystal's structure and ground state.", "In a crystal of molecules, the gap in r²SCAN+rVV10 was typically 35 to 45% narrower than by G₀W₀ in our tests."], "caution": "Some of these results are doubtful; see the notes after them.", "structure": {"cell": {"a": 6.135, "b": 7.872, "c": 8.65}, "sites": [["C", "4a", 0.0425, 0.096, 0.0967], ["C", "4a", 0.2341, 0.4677, 0.5746], ["C", "4a", 0.1912, 0.0553, 0.2327], ["H", "4a", 0.0766, 0.3481, 0.396], ["H", "4a", 0.0943, 0.6736, 0.3645], ["H", "4a", 0.0849, 0.889, 0.9497], ["H", "4a", 0.1319, 0.1675, 0.0091], ["H", "4a", 0.1997, 0.5682, 0.6579], ["H", "4a", 0.27, 0.3487, 0.6333], ["H", "4a", 0.1298, 0.4963, 0.0004], ["O", "4a", 0.2414, 0.1814, 0.3173], ["O", "4a", 0.2527, 0.9063, 0.2515], ["N", "4a", 0.0385, 0.4395, 0.4781]], "relaxed_in": "r²SCAN+rVV10", "starting_structure": "a measured one, of the deuterated compound, from the Crystallography Open Database"}, "values": {"sites": {"C1": {"Vzz_1e21_V_per_m2": 3.48, "asymmetry": 0.15}, "C2": {"Vzz_1e21_V_per_m2": 3.72, "asymmetry": 0.17}, "C3": {"Vzz_1e21_V_per_m2": 3.68, "asymmetry": 0.21}, "H1": {"Vzz_1e21_V_per_m2": 2.51, "asymmetry": 0.04, "isotope": "2H", "quadrupole_coupling_size_MHz": 0.174, "highest_NQR_line_MHz": 0.132}, "H2": {"Vzz_1e21_V_per_m2": 2.61, "asymmetry": 0.07, "isotope": "2H", "quadrupole_coupling_size_MHz": 0.181, "highest_NQR_line_MHz": 0.139}, "H3": {"Vzz_1e21_V_per_m2": 1.87, "asymmetry": 0.04, "isotope": "2H", "quadrupole_coupling_size_MHz": 0.129, "highest_NQR_line_MHz": 0.098}, "H4": {"Vzz_1e21_V_per_m2": 2.67, "asymmetry": 0.06, "isotope": "2H", "quadrupole_coupling_size_MHz": 0.184, "highest_NQR_line_MHz": 0.141}, "H5": {"Vzz_1e21_V_per_m2": 2.62, "asymmetry": 0.07, "isotope": "2H", "quadrupole_coupling_size_MHz": 0.181, "highest_NQR_line_MHz": 0.139}, "H6": {"Vzz_1e21_V_per_m2": 2.62, "asymmetry": 0.08, "isotope": "2H", "quadrupole_coupling_size_MHz": 0.181, "highest_NQR_line_MHz": 0.139}, "H7": {"Vzz_1e21_V_per_m2": 2.75, "asymmetry": 0.08, "isotope": "2H", "quadrupole_coupling_size_MHz": 0.19, "highest_NQR_line_MHz": 0.146}, "O1": {"Vzz_1e21_V_per_m2": -10.8, "asymmetry": 0.87, "isotope": "17O", "quadrupole_coupling_size_MHz": 6.7, "highest_NQR_line_MHz": 1.81}, "O2": {"Vzz_1e21_V_per_m2": -13.7, "asymmetry": 0.28, "isotope": "17O", "quadrupole_coupling_size_MHz": 8.45, "highest_NQR_line_MHz": 2.5}, "N": {"Vzz_1e21_V_per_m2": -3.23, "asymmetry": 0.9, "Vzz_axis": "at 47° to the line to its nearest atom, an H", "isotope": "14N", "quadrupole_coupling_size_MHz": 1.6, "highest_NQR_line_MHz": 1.56}}}, "ground_state": {"method": "r²SCAN+rVV10", "program": "dft", "energy_above_hull_meV_per_atom": 116, "magnetic_order": "none"}, "notes_on_the_results": {"notes": ["By Löwdin's projections, N's p orbital along the axis of Vzz holds 1.43 electrons, and the two across it 1.26 each on average. These counts move charge from anions to cations, so they compare only between sites with like neighbours, and to about 0.03 electron. In our tests an imbalance of under 0.2 electron followed the gradient poorly.", "Where the asymmetry is near 1, Vzz's sign and axis say little.", "The remaining notes are on the crystal's structure and ground state.", "The crystal's relaxation moved far from the starting structure.", "Its volume ends 10% smaller and its cell's a ends 10% shorter than in the measured structure from which it began. The calculation leaves out thermal and zero-point expansion.", "Another structure of this formula, a measured one (COD 4501605) in space group Pna2_1, made of separate C₃H₇O₂N molecules whose atoms are bonded differently, lies 41 meV per atom below the crystal."]}, "run_times": {"this_property": ["r²SCAN+rVV10 single point with electric field gradients (52 atoms, 96 k-points): 18 s on 16 vCPUs (Intel Xeon).", "r²SCAN+rVV10 single point (52 atoms, 96 k-points): 26 s on 16 vCPUs (Intel Xeon).", "Together these used 12 vCPU-minutes."]}}